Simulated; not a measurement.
{"formula": "La2MgPt3Ge4", "space_group": "P-4m2", "property": "relaxed structure and formation energy", "method": {"name": "r²SCAN", "program": "dft", "known_error": "On alloys and other crystals with few anions or none in our tests, it missed measured formation enthalpies by 0.05 eV per atom and volumes by 1.5% on average. Its competing phases and elements may have used any of our builds. Put on one zero, their energies agreed within 0.13 meV per atom in nine of ten, but about one magnetic run in fifty ended in another state."}, "notes": ["A learned potential took the relaxation's first steps, and DFT finished it. No distortion of lower symmetry was looked for, except any that an order of spins or orbitals brings, so the crystal may be unstable against one.", "The values with spin–orbit coupling rest on a further run, with no atom moved. All the others leave it out.", "The hull is built from a list of measured and predicted phases of these elements, in the same method. Most of those were relaxed by a learned potential and then loosely by DFT, which in a few left the potential's cell as it was.", "In our tests the cohesive energies of 22 transition metals missed by 0.4 eV per atom on average, and a compound carries its elements' errors in proportion.", "The states at the Fermi level are averaged over about 0.1 eV.", "A label such as Pt1 counts that element's sites, in the structure's order.", "The formation energy is relative to double hcp La, hcp Mg, fcc Pt and diamond Ge.", "Our list of phases has no other structure of this formula, so none was compared."], "structure": {"cell": {"a": 4.351, "c": 10.534}, "sites": [["La", "2g", 0, 0.5, 0.2588], ["Mg", "1a", 0, 0, 0], ["Pt", "1b", 0.5, 0.5, 0], ["Pt", "2g", 0, 0.5, 0.6185], ["Ge", "1c", 0.5, 0.5, 0.5], ["Ge", "1d", 0, 0, 0.5], ["Ge", "2g", 0, 0.5, 0.8562]], "relaxed_in": "r²SCAN", "before_relaxation": {"source": "a calculated one from the Alexandria database", "space_group": "P-4m2", "cell": {"a": 4.335, "c": 10.798}, "sites": [["La", "2g", 0, 0.5, 0.2556], ["Mg", "1a", 0, 0, 0], ["Pt", "1b", 0.5, 0.5, 0], ["Pt", "2g", 0, 0.5, 0.6228], ["Ge", "1c", 0.5, 0.5, 0.5], ["Ge", "1d", 0, 0, 0.5], ["Ge", "2g", 0, 0.5, 0.8549]]}}, "values": {"formation_energy_eV_per_atom": -0.978, "energy_above_hull_meV_per_atom": 13, "cohesive_energy_eV_per_atom": 5.19, "band_gap_eV": 0.0, "states_at_fermi_level_per_eV_per_atom": 0.39, "unenhanced_sommerfeld_coefficient_mJ_per_K2_per_mol_of_atoms": 0.91, "density_g_per_cm3": 9.81, "volume_Å3_per_atom": 19.94, "magnetic_order": "none", "formation_energy_with_spin_orbit_eV_per_atom": -0.969, "band_gap_with_spin_orbit_eV": 0.0, "states_at_fermi_level_with_spin_orbit_per_eV_per_atom": 0.39, "dimensions_of_bonding": 3, "is_polar": false, "nearest_neighbours_Å": {"Pt–Ge": 2.5, "Mg–Ge": 2.65, "La–Ge": 3.31}, "neighbours": {"La": "8 Ge (4 at 3.31 and 4 at 3.34 Å), 6 Pt (4 at 3.34 and 2 at 3.49 Å) and 2 Mg at 3.49 Å", "Mg": "4 Ge at 2.65 Å, 4 Pt at 3.08 Å and 4 La at 3.49 Å", "Pt1": "4 Ge at 2.65 Å, 4 Mg at 3.08 Å and 4 La at 3.49 Å", "Pt2": "5 Ge (1 at 2.50 and 4 at 2.51 Å) and 4 La at 3.34 Å", "Ge1 and Ge2": "4 Pt at 2.51 Å, 4 Ge at 3.08 Å and 4 La at 3.34 Å", "Ge3": "3 Pt (1 at 2.50 and 2 at 2.65 Å), 2 Mg at 2.65 Å and 4 La at 3.31 Å"}, "shortest_distances_of_other_pairs_Å": {"Pt–Pt": 3.96}, "lowest_mixture_of_other_formulas": [{"formula": "LaPtGe2", "space_group": "Cmcm", "share_of_atoms": 0.8, "formation_energy_eV_per_atom": -1.011, "structure_is_by_analogy": true}, {"formula": "MgPt", "space_group": "P4/mmm", "share_of_atoms": 0.2, "formation_energy_eV_per_atom": -0.912, "structure_is_by_analogy": true}], "energy_above_that_mixture_meV_per_atom": 13}, "notes_on_the_results": {"notes": ["No lower state came from starting with parallel or opposed spins."]}, "run_times": {"relaxation_and_ground_state": ["The learned potential PET-MAD, first guess at the structure, which DFT may not use (10 atoms): 10 s on 4 vCPUs (AMD EPYC).", "r²SCAN single point, 9 runs (10 atoms): from 13 s (192 k-points, light settings) to 35 s (192 k-points, spin-polarised, light settings) on 4 vCPUs (AMD EPYC), summing to 3.2 min.", "r²SCAN single point, 3 runs (20 atoms, spin-polarised, light settings): from 12 s (98 k-points) to 17 s (96 k-points) on 16 vCPUs (AMD EPYC), summing to 44 s.", "r²SCAN relaxation (10 atoms, 196 k-points, 5 steps): 12 s on 16 vCPUs (AMD EPYC).", "r²SCAN single point with band energies (10 atoms, 256 k-points, bands at 115 k-points): 15 s on 16 vCPUs (AMD EPYC).", "r²SCAN single point with density of states (10 atoms, 147 k-points, 1,176-point k-mesh for the density of states): 13 s on 16 vCPUs (AMD EPYC).", "r²SCAN+SOC single point with density of states (10 atoms, 147 k-points, 1,176-point k-mesh for the density of states): 33 s on 16 vCPUs (AMD EPYC).", "Together these used 45 vCPU-minutes."]}}